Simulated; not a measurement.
{"formula": "CrP2O8", "space_group": "C2/c", "property": "dielectric response", "method": {"name": "r²SCAN+U (U = 1 eV on Cr) finite displacements for the vibrations and the Born charges, by forces and Berry phases, and HSE06 perturbation theory for the electronic permittivity, at 0 K, in its magnetic order", "program": "dft", "known_error": "In our tests of this method on magnetic insulators in which HSE06 gave a value, most of them with a U, the electronic permittivity was typically 5% from the measured one (12 crystals, whose mean errors reached 10%), and the static one typically 7% (15, many measured at room temperature, whose mean errors reached 21%)."}, "notes": ["Perturbation theory here doesn't take r²SCAN with spin, so the electronic permittivity is HSE06's, on the same structure.", "The indices and the reflectance, at normal incidence, hold well below the gap and above the vibrations, and the polarisability is by Clausius and Mossotti's relation. A single permittivity is a mean over directions, and the single index and the reflectance follow from the mean electronic permittivity. The principal indices are listed lowest first, and the birefringence is their spread.", "Tensors have x along a and y in the plane of a and b, and a Born tensor is that of the atom at its site's listed position, with a row for each direction of the field. An element's sites are numbered in the structure's order.", "The listed frequencies are harmonic, at Γ and transverse, with each degenerate set given once. Stability away from Γ wasn't calculated.", "The remaining notes are on the crystal's structure and ground state.", "r²SCAN can choose the wrong magnetic order, or give one to a crystal that really has none."], "caution": "Some of these results are doubtful; see the notes after them.", "structure": {"cell": {"a": 8.979, "b": 4.853, "c": 13.502, "beta": 106.74}, "sites": [["Cr", "4a", 0, 0, 0], ["P", "8f", 0.1267, 0.4645, 0.3896], ["O", "8f", 0.0302, 0.2052, 0.39], ["O", "8f", 0.0868, 0.3114, 0.9551], ["O", "8f", 0.0854, 0.4318, 0.7707], ["O", "8f", 0.2028, 0.0998, 0.5876]], "relaxed_in": "r²SCAN", "starting_structure": "a calculated one from the Alexandria database"}, "values": {"static_permittivity": 9.5, "electronic_permittivity": 3.6, "ionic_permittivity": 5.9, "refractive_index": 1.9, "principal_refractive_indices": [1.773, 1.884, 2.029], "birefringence": 0.256, "reflectance_below_the_gap": 0.096, "electronic_polarisability_Å3_per_formula_unit": 15.6, "static_permittivity_tensor": [[8.24, 0, -0.67], [0, 14.8, 0], [-0.67, 0, 5.51]], "electronic_permittivity_tensor": [[3.55, 0, -0.03], [0, 4.12, 0], [-0.03, 0, 3.15]], "born_charges_e": [{"site": "Cr", "mean": 5.36, "tensor": [[5.59, -0.04, 0.32], [0.26, 7.14, 0.04], [-0.46, -0.57, 3.34]]}, {"site": "P", "mean": 4.89, "tensor": [[4.77, -0.15, -0.05], [1.01, 5.68, 1.05], [-0.64, -1.0, 4.22]]}, {"site": "O1", "mean": -2.16, "tensor": [[-1.81, -0.91, 0.61], [-1.4, -3.12, 0.94], [0.85, 0.92, -1.57]]}, {"site": "O2", "mean": -2.4, "tensor": [[-1.57, -0.83, 0.45], [-1.23, -4.4, 1.56], [0.59, 0.73, -1.23]]}, {"site": "O3", "mean": -1.03, "tensor": [[-0.55, 0.04, 0.03], [-0.1, -0.74, 0.14], [0.15, -0.23, -1.8]]}, {"site": "O4", "mean": -1.98, "tensor": [[-3.64, 0.18, -1.2], [-0.74, -0.99, -0.45], [-0.71, 0.14, -1.29]]}], "infrared_active_frequencies_cm-1": [52, 56, 135, 160, 204, 213, 217, 299, 308, 320, 326, 354, 369, 375, 398, 400, 432, 462, 467, 503, 567, 587, 619, 643, 805, 807, 923, 975, 990, 1056, 1105, 1108, 1111], "permittivity_that_each_adds": [0.0, 0.02, 0.12, 0.06, 0.86, 0.02, 0.01, 0.04, 0.08, 0.35, 1.37, 0.58, 0.0, 0.15, 0.3, 0.07, 0.02, 0.29, 0.04, 0.01, 0.08, 0.03, 0.11, 0.04, 0.0, 0.17, 0.01, 0.08, 0.47, 0.09, 0.06, 0.3, 0.07], "other_optical_frequencies_cm-1": [96, 142, 149, 155, 166, 185, 203, 219, 286, 320, 330, 390, 397, 434, 442, 480, 486, 542, 548, 589, 593, 804, 857, 925, 973, 977, 1088, 1088, 1111, 1114], "highest_polar_longitudinal_frequency_cm-1": 1269}, "ground_state": {"method": "r²SCAN", "program": "dft", "energy_above_hull_meV_per_atom": 139, "magnetic_order": "ferromagnetic", "kind_of_order_is_decided_in_this_method": false}, "notes_on_the_results": {"notes": ["In r²SCAN the gap is under 0.3 eV, so the crystal was relaxed again in r²SCAN+U, with a U of 1 eV on Cr. These results are for that crystal, and the structure that is given is the one from which it began. The new cell is the same size, and its gap on the k-mesh is 0.32 eV.", "Of the 5.90 that the ions add to the mean permittivity, 1.37 comes from the vibration at 326 cm⁻¹ (kinetic energy 49% O and 47% Cr), 0.86 from that at 204 cm⁻¹ (89% O) and 0.58 from that at 354 cm⁻¹ (51% Cr and 48% O). The lowest vibration that adds 0.1 or more is at 135 cm⁻¹ (57% O, 29% Cr and 14% P), and adds 0.12. The polar vibrations' mean frequency, weighted by what each adds and taken over inverse squares, is 314 cm⁻¹. That leaves out those under 135 cm⁻¹, which together add only 0.02.", "The lowest optical vibration's kinetic energy is 49% O, 25% P and 25% Cr, and the highest one's 73% O and 27% P.", "Where the gap without exact exchange is narrow or closed, as it is here, HSE06's electronic permittivity can be far off.", "The structure's symmetry forbids piezoelectricity.", "For comparison, the crystal was relaxed again and calculated wholly in PBEsol, with a U of 2.8 eV on Cr. Against the new cell's, its volume there is 1.3% larger. Its gap on the k-mesh is then 0.19 eV. That gives a mean electronic permittivity of 8.73 and a static one of 14.8, with the lowest vibration at 49 cm⁻¹. That relaxation, and any run in PBEsol with phonons or Berry phases, count in this record's times, but not in its values.", "The remaining notes are on the crystal's structure and ground state.", "The magnetic order is undecided, since the lowest states are too close to rank with confidence.", "Without a U, the gap in r²SCAN of a compound with moments on an open d shell can be several times too narrow."]}, "run_times": {"this_property": ["r²SCAN+U single point, 12 runs (22 atoms, spin-polarised): from 13 s (25 k-points, light settings) to 25 s (36 k-points) on 4 vCPUs (AMD EPYC), summing to 3.8 min.", "r²SCAN+U single point, 2 runs (22 atoms, spin-polarised): 16 s (192 k-points) and 18 s (162 k-points) on 16 vCPUs (AMD EPYC).", "r²SCAN+U search for the lowest filling of the orbitals, 2 runs (22 atoms, 9 k-points, spin-polarised, light settings): 12 to 23 s each on 4 vCPUs (AMD EPYC).", "r²SCAN+U relaxation (22 atoms, 72 k-points, spin-polarised, 9 steps): 23 s on 16 vCPUs (AMD EPYC).", "r²SCAN+U single point with band energies, 3 runs (22 atoms, 162 k-points, spin-polarised): from 22 s (bands at 15 k-points) to 43 s (bands at 149 k-points) on 16 vCPUs (AMD EPYC), summing to 89 s.", "r²SCAN+U finite-difference Γ-point phonons with their ground state (22 atoms, 162 k-points, spin-polarised): 16 min on 16 vCPUs (AMD EPYC).", "r²SCAN+U single point with Berry-phase polarisation, 34 runs (22 atoms, 8×8×8 k-mesh, spin-polarised): 43 s to 2.6 min each on 16 vCPUs (AMD EPYC), summing to 74 min.", "HSE06 single point (22 atoms, 36 k-points, spin-polarised): 5.8 min on 16 vCPUs (AMD EPYC).", "HSE06 DFPT permittivity and Born charges with their ground state (22 atoms, 36 k-points, further k-points of its own for the field's response, spin-polarised): 6.4 min on 32 vCPUs (AMD EPYC).", "PBEsol+U single point, 12 runs (22 atoms, spin-polarised): from 10 s (25 k-points, light settings) to 19 s (36 k-points) on 4 vCPUs (AMD EPYC), summing to 2.8 min.", "PBEsol+U single point, 2 runs (22 atoms, spin-polarised): 16 s (192 k-points) and 31 s (162 k-points) on 16 vCPUs.", "PBEsol+U search for the lowest filling of the orbitals, 2 runs (22 atoms, 9 k-points, spin-polarised, light settings): 7 to 55 s each on 4 vCPUs (AMD EPYC).", "PBEsol+U relaxation (22 atoms, 72 k-points, spin-polarised, 9 steps): 23 s on 16 vCPUs (AMD EPYC).", "PBEsol+U single point with band energies, 3 runs (22 atoms, 162 k-points, spin-polarised): from 16 s (bands at 15 k-points) to 33 s (bands at 149 k-points) on 16 vCPUs (AMD EPYC), summing to 68 s.", "PBEsol+U DFPT Γ-point phonons, permittivity and Born charges with their ground state (22 atoms, 162 k-points, 300-point k-mesh for the density and further k-points of its own for the field's response, spin-polarised): 5.8 min on 32 vCPUs (AMD EPYC).", "Together these used 34 vCPU-hours."]}}